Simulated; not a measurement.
{"formula": "MgO", "space_group": "P6_3mc", "property": "band gap under pressure", "method": {"name": "r²SCAN, from cells of slightly less and more volume with the shape and atoms relaxed, at 0 K", "program": "dft", "known_error": "In our tests of r²SCAN on nine mostly stiff crystals without moments, the gap's dE/d ln V was on average 1.0 eV from the measured one and its dE/dP 7 meV per GPa, though a soft crystal's error per GPa can be many times that."}, "notes": ["The remaining notes are on the crystal's structure and ground state.", "The gap in r²SCAN is typically 20 to 30% too narrow, by our tests."], "structure": {"cell": {"a": 3.247, "c": 10.397}, "sites": [["Mg", "2a", 0, 0, 0], ["Mg", "2b", "1/3", "2/3", 0.2486], ["O", "2a", 0, 0, 0.3087], ["O", "2b", "1/3", "2/3", 0.0591]], "relaxed_in": "r²SCAN", "starting_structure": "a calculated one from the Alexandria database"}, "values": {"gap_slope_with_pressure_meV_per_GPa": 45.5, "gap_slope_with_log_volume_eV": -5.72, "least_direct_gap_slope_with_log_volume_eV": -5.72, "hydrostatic_bulk_modulus_GPa": 126}, "measured": ["Measured on MgO (Fm-3m): bulk modulus 163 GPa (300 K, adiabatic).", "Measured on MgO (phase not stated): bulk modulus 166 GPa (293 K, cubic, from single-crystal elastic constants).", "Measured on MgO (rocksalt, Fm-3m): bulk modulus 161.6 GPa (single crystal, ultrasonic resonance)."], "ground_state": {"method": "r²SCAN", "program": "dft", "energy_above_hull_meV_per_atom": 135, "band_gap_eV": 4.31, "magnetic_order": "none"}, "notes_on_the_results": {"notes": ["With 2% less and more volume (steps of 0.02 in ln V), and the shape and atoms relaxed, the pressure changes by +2.61 and −2.41 GPa, which is a bulk modulus of 126 GPa. Each 1% of volume changes a by 0.32% and c by 0.36%.", "The r²SCAN gap changes by +115 meV when squeezed and by −113 meV when stretched, so dE/d ln V is −5.72 eV and dE/dP is 45.5 meV per GPa.", "The gap stays direct, so the least direct gap has nearly the same slope.", "The remaining notes are on the crystal's structure and ground state.", "The crystal lies 135 meV per atom above another structure of this formula, a measured one (COD 9006768) in space group Fm-3m."]}, "run_times": {"this_property": ["r²SCAN relaxation in a fixed cell, 5 runs (8 atoms, 576 k-points): from 8 s (1 step) to 30 s (4 steps) on 4 vCPUs (Intel Xeon), summing to 84 s.", "r²SCAN single point with band energies, 3 runs (8 atoms, 147 k-points, bands at 44 k-points): 5 s each on 4 vCPUs (Intel Xeon), summing to 15 s.", "Together these used 6.6 vCPU-minutes."]}}